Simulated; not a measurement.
{"formula": "MgCo4In6", "space_group": "I-42m", "property": "Bader charges", "method": {"name": "r²SCAN, with Bader's analysis of the density", "program": "our DFT code", "known_error": "In our tests on over 100 crystals, our DFT code's and VASP's mean charges of an element differed by 0.01 e in the median, and by about 0.3 e at most, in perchlorates, where our DFT code's match a calculation with all the electrons."}, "notes": ["Sites are numbered by element in the order of the structure's list, and are given only where an element's atoms differ by 0.05 e or more.", "A Bader charge is not an oxidation state: in a salt it's usually smaller, and in an alloy it also counts how the atoms share the space.", "Our own script averages the atoms' charges, and gives any maximum of the density on a bond between two like atoms of a non-metal or metalloid to those atoms.", "Electrons between the atoms, as in an electride, count as an atom's unless the density has a maximum there.", "The remaining notes are on the crystal's structure and ground state.", "r²SCAN puts the magnetic metals Cr, Fe and Co too low in energy beside many of their compounds, so one that has been made can seem unstable, most of all where that element is among its competing phases.", "r²SCAN can give a metal moments that are too large, or that the real one lacks, and can choose the wrong order."], "caution": "The crystal's structure or ground state is in some doubt; see the notes after the results.", "values": {"mean_charges_e": {"Mg": 1.46, "Co": -0.41, "In": 0.03}, "charges_of_unlike_sites_e": {"In1": 0.07, "In2": 0.01}, "mean_basin_volumes_Å3": {"Mg": 8.7, "Co": 15.3, "In": 24.0}}, "structure": {"cell": {"a": 6.669, "c": 9.625}, "sites": [["Mg", "2a", 0, 0, 0], ["Co", "8i", 0.1539, 0.1539, 0.4396], ["In", "4c", 0, 0.5, 0], ["In", "8i", 0.1762, 0.1762, 0.7255]], "relaxed_in": "r²SCAN", "starting_structure": "a calculated one from the Alexandria database"}, "ground_state": {"method": "r²SCAN", "program": "our DFT code", "energy_above_hull_meV_per_atom": 65, "magnetic_order": "antiferromagnetic"}, "notes_on_the_results": {"notes": ["The remaining notes are on the crystal's structure and ground state.", "In its magnetic order, a distortion strains the crystal by up to 0.6% and shifts atoms by up to 0.03 Å, which is averaged out in the structure that is given."]}, "run_times": {"this_property": ["Our DFT code, r²SCAN single point with Bader charges (22 atoms, 216 k-points, spin-polarised): 3.2 min on 16 vCPUs (Intel Xeon)."]}}